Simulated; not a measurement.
{"material": "amorphous Ta₅₄Zr₃₉La₇ oxide", "family": "optical oxide films and glasses", "design": {"base": "Ta", "second": "La", "second_percent": 7, "third": "Zr", "third_percent": 39, "fourth": null, "fourth_percent": 0}, "nominal_atomic_percent": {"La": 2.16, "O": 69.09, "Ta": 16.69, "Zr": 12.06}, "method": "One cell of this glass, which learned potentials quenched from the melt and DFT then relaxed. One cell's values scatter about the glass's. Springs kept the hot anions from pairing. So fast a quench leaves more disorder than a real glass has, and the composition may really crystallise or unmix. VASP then calculated the cells in r²SCAN+rVV10 at one k-point, without spin. A cell counts as relaxed if no force is over 0.15 eV/Å. A learned potential proposes how the ions follow a strain or a field, and directions in which it slides are pinned. That can leave one cell's modulus a fifth too high. The moduli are Voigt's averages, an upper bound. Neighbours are counted within 1.32 times the cation's usual distance to its three nearest anions, and their means are over the cations. The mean bond length averages each kind of bond's median. The formation energy is from the elements' crystals and molecules, whose runs had their own cutoff and k-meshes, with no correction. The electrons' responses are plain r²SCAN's. The spectrum is of independent electrons on a finer mesh, with the empty bands raised by HSE06's shift. Tauc's line is fitted where α is 30,000 to 200,000 per cm, and no gap is given where it ends well below the cells' lowest transitions. The index is at 633 nm, from ε∞ in a finite field, with that spectrum's dispersion.", "check_against_measurements": {"summary": "Against measurements on dense films and bulk glasses of oxides and oxynitrides, this method's mean error, and its root-mean-square error in a change, were: density 1% low and 5% (45 cases); Young's modulus 18% low and 21% (29 cases); index 1% high and 3% (34 cases); dielectric constant κ 3% low and 37% (76 cases); Tauc gap 13% low and 23% (31 cases, and 1 with no value). Over amorphous materials of all sorts, they were 1% high and 2% for 50 bond lengths, and 1% high and 13% for 53 coordination numbers. No formation energy or thermal conductivity was compared.", "properties": {"density": {"bar": "met", "least_change_taken_as_resolved": "12%"}, "Young's modulus": {"bar": "missed, with an error in a change of 21% (23% among films), against a bar of 11% and 64% for predicting no change", "least_change_taken_as_resolved": "26%"}, "refractive index": {"bar": "missed, with an error in a change of 4.1% among films, against a bar of 3.5% and 19% for predicting no change", "least_change_taken_as_resolved": "7%"}, "dielectric constant κ": {"bar": "missed, with an error in a change of 37% (45% among films), against a bar of 15% and 90% for predicting no change", "least_change_taken_as_resolved": "57%"}, "Tauc gap": {"bar": "missed, with an error in a change of 23%, against a bar of 9% and 39% for predicting no change", "least_change_taken_as_resolved": "26%"}, "mean bond length": {"bar": "missed, with an error in a change of 2.7% among films, against a bar of 2% and 22% for predicting no change", "least_change_taken_as_resolved": "4%"}, "mean coordination number": {"bar": "missed, with an error in a change of 13% (15% among films), against a bar of 10% and 69% for predicting no change", "least_change_taken_as_resolved": "17%"}}}, "known_limit": "In the comparison with measurements, five of nine films with much La or Zr had a calculated κ of 1.6 to 1.8 times the measured one, though two of LaLuO₃ had a third too little. So a rise in κ that comes from adding either may not be real.", "atoms_in_the_cell": {"La": 2, "O": 67, "Ta": 16, "Zr": 12}, "density_g_per_cm3": 7.079, "youngs_modulus_gpa": 130.088, "mean_coordination": 6.233, "mean_bond_length_angstrom": 2.099, "formation_energy_ev_per_atom": -3.332, "static_dielectric_constant": 21.494, "refractive_index": 2.159, "tauc_gap_ev": 4.693, "bulk_modulus_gpa": 105.581, "shear_modulus_gpa": 50.241, "electronic_dielectric_constant": 4.487, "hse06_gap_between_levels_at_gamma_ev": 4.735, "failures": [], "structure_from_the_learned_potential": {"cubic_cell_side_angstrom": 10.811, "positions_angstrom": {"La": [[10.238, 6.63, 7.149], [10.056, 8.632, 0.864]], "O": [[6.286, 4.233, 1.055], [5.597, 8.138, 9.014], [1.901, 2.406, 9.03], [9.87, 4.321, 7.916], [8.597, 3.315, 1.446], [3.142, 0.285, 10.215], [10.541, 9.471, 3.197], [1.132, 1.424, 1.353], [10.503, 2.297, 10.401], [4.96, 4.277, 9.384], [9.237, 7.117, 9.362], [3.933, 5.334, 4.67], [1.709, 5.684, 3.179], [8.095, 9.468, 10.309], [6.875, 6.076, 9.229], [7.872, 8.456, 7.402], [0.763, 8.346, 8.377], [8.823, 2.458, 6.114], [4.225, 2.515, 0.195], [9.258, 0.387, 1.084], [3.416, 7.344, 7.852], [7.987, 9.229, 2.184], [5.635, 7.331, 5.877], [3.613, 0.03, 2.275], [5.939, 9.093, 3.897], [5.085, 2.438, 3.045], [4.483, 7.734, 1.52], [4.254, 1.305, 5.595], [1.173, 7.005, 0.308], [2.702, 3.564, 6.264], [9.913, 1.496, 3.508], [5.559, 10.094, 6.97], [4.808, 5.396, 7.049], [2.184, 8.317, 2.507], [3.267, 8.704, 9.883], [7.598, 3.657, 9.505], [9.991, 6.579, 2.112], [2.666, 10.549, 7.506], [6.814, 1.768, 0.57], [7.166, 0.267, 5.337], [9.996, 0.009, 5.646], [6.194, 3.221, 6.09], [5.826, 6.532, 3.343], [10.077, 4.941, 10.79], [1.732, 6.005, 5.976], [4.658, 1.482, 8.125], [0.103, 3.755, 2.284], [7.182, 4.088, 3.758], [0.199, 0.063, 8.96], [3.889, 4.959, 1.895], [1.216, 5.724, 8.632], [5.959, 0.109, 9.869], [0.159, 3.793, 5.119], [3.185, 7.967, 4.733], [1.822, 4.332, 0.185], [8.309, 8.718, 4.897], [5.735, 9.665, 1.217], [7.108, 1.766, 7.97], [3.616, 6.136, 10.082], [1.203, 9.839, 0.427], [7.329, 6.983, 0.886], [0.908, 1.512, 6.625], [0.649, 8.527, 5.767], [7.766, 5.415, 6.369], [7.37, 0.918, 2.714], [1.979, 10.744, 4.517], [2.293, 2.865, 3.638]], "Ta": [[10.131, 2.081, 1.538], [6.028, 1.311, 6.449], [7.239, 10.737, 0.795], [6.602, 8.959, 5.661], [1.313, 0.792, 10.341], [1.342, 9.1, 4.095], [6.768, 2.88, 2.38], [10.343, 1.908, 5.341], [1.951, 7.322, 9.426], [7.612, 8.013, 9.161], [5.009, 6.185, 8.751], [6.341, 8.011, 2.198], [1.895, 4.324, 4.72], [0.456, 5.418, 1.551], [3.475, 6.692, 6.078], [3.718, 4.275, 0.215]], "Zr": [[5.88, 2.312, 9.694], [7.941, 5.016, 0.181], [6.196, 5.189, 5.14], [2.838, 1.878, 7.272], [8.695, 10.421, 3.823], [3.196, 9.445, 1.027], [7.975, 3.701, 7.471], [0.71, 10.2, 7.154], [3.611, 6.639, 2.958], [0.419, 3.919, 9.373], [4.458, 10.079, 8.793], [3.54, 1.336, 3.674]]}}, "structure_relaxed_by_dft": {"cubic_cell_side_angstrom": 10.779, "positions_angstrom": {"La": [[10.206, 6.594, 7.062], [10.027, 8.614, 0.857]], "O": [[6.232, 4.216, 1.042], [5.585, 8.094, 8.968], [1.929, 2.412, 9.032], [9.847, 4.278, 7.878], [8.562, 3.305, 1.437], [3.177, 0.277, 10.215], [10.529, 9.462, 3.171], [1.156, 1.436, 1.368], [10.479, 2.27, 10.375], [4.926, 4.232, 9.348], [9.237, 7.075, 9.28], [3.911, 5.326, 4.656], [1.679, 5.687, 3.181], [8.089, 9.422, 10.253], [6.869, 6.036, 9.203], [7.831, 8.412, 7.34], [0.765, 8.331, 8.325], [8.754, 2.457, 6.056], [4.214, 2.484, 0.215], [9.229, 0.377, 1.104], [3.399, 7.275, 7.852], [7.955, 9.2, 2.157], [5.574, 7.332, 5.837], [3.571, 10.776, 2.329], [5.914, 9.052, 3.861], [5.05, 2.457, 3.069], [4.485, 7.681, 1.502], [4.231, 1.323, 5.592], [1.153, 6.974, 0.309], [2.675, 3.598, 6.285], [9.9, 1.501, 3.497], [5.549, 10.069, 6.94], [4.833, 5.387, 7.017], [2.183, 8.271, 2.484], [3.26, 8.666, 9.847], [7.573, 3.629, 9.48], [9.935, 6.569, 2.124], [2.675, 10.518, 7.484], [6.795, 1.759, 0.577], [7.145, 0.249, 5.303], [9.954, 0.03, 5.639], [6.175, 3.224, 6.062], [5.849, 6.483, 3.331], [10.044, 4.927, 10.759], [1.722, 6.03, 5.949], [4.66, 1.474, 8.099], [0.08, 3.751, 2.308], [7.215, 4.052, 3.743], [0.222, 0.082, 8.931], [3.853, 4.939, 1.921], [1.213, 5.694, 8.6], [5.976, 0.097, 9.821], [0.109, 3.846, 5.156], [3.163, 7.987, 4.726], [1.799, 4.307, 0.219], [8.295, 8.677, 4.842], [5.698, 9.642, 1.214], [7.11, 1.75, 7.943], [3.589, 6.097, 10.073], [1.219, 9.818, 0.44], [7.322, 6.965, 0.845], [0.892, 1.545, 6.637], [0.617, 8.506, 5.722], [7.774, 5.421, 6.327], [7.332, 0.913, 2.716], [1.935, 10.747, 4.581], [2.231, 2.855, 3.68]], "Ta": [[10.115, 2.089, 1.544], [6.02, 1.308, 6.431], [7.219, 10.689, 0.763], [6.597, 8.938, 5.634], [1.333, 0.797, 10.317], [1.37, 9.086, 4.081], [6.742, 2.848, 2.376], [10.31, 1.933, 5.33], [1.935, 7.297, 9.388], [7.601, 7.964, 9.111], [4.99, 6.144, 8.741], [6.325, 7.976, 2.192], [1.852, 4.35, 4.737], [0.445, 5.417, 1.556], [3.505, 6.687, 6.054], [3.703, 4.244, 0.235]], "Zr": [[5.872, 2.305, 9.669], [7.913, 4.992, 0.189], [6.206, 5.162, 5.098], [2.835, 1.892, 7.252], [8.69, 10.396, 3.791], [3.231, 9.413, 1.026], [7.954, 3.697, 7.446], [0.705, 10.179, 7.113], [3.584, 6.622, 2.95], [0.425, 3.901, 9.344], [4.446, 10.038, 8.755], [3.504, 1.352, 3.682]]}}, "run_times": ["melt and quench on the learned potential PET-MAD-S 1.6 (with VASP's single points, to correct its pressure), 6 runs (97 to 104 atoms): 3,620 to 7,346 s each on 4 vCPUs (AMD EPYC, Intel Xeon).", "r²SCAN+rVV10 relaxation in VASP, 6 runs (97 to 104 atoms): 539 to 1,225 s each on 16 vCPUs (AMD EPYC, Intel Xeon).", "r²SCAN response to a field in VASP, 4 runs (97 to 104 atoms): 3,017 to 4,122 s each on 16 vCPUs (AMD EPYC).", "r²SCAN+rVV10 force constants in VASP, 4 runs (97 to 104 atoms): 745 to 886 s each on 16 vCPUs (AMD EPYC).", "r²SCAN+rVV10 elastic constants in VASP, 6 runs (97 to 104 atoms): 833 to 2,608 s each on 16 vCPUs (AMD EPYC, Intel Xeon).", "HSE06 levels in VASP, 4 runs (97 to 104 atoms): 352 to 576 s each on 16 vCPUs (AMD EPYC, Intel Xeon).", "r²SCAN optical spectrum in VASP, 4 runs (97 to 104 atoms): 908 to 1,410 s each on 16 vCPUs (AMD EPYC).", "r²SCAN response to a field in VASP (again, by damped steps, as the Born charges had missed their sum rule) (97 atoms): 2,423 s on 16 vCPUs (Intel Xeon)."]}